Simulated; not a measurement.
{"formula": "Ti3Ge", "space_group": "Pm-3n", "property": "magnetic ground state among collinear orders", "method": {"name": "r²SCAN", "program": "dft", "known_error": "On metals with no moment on V to Ni or in an f shell in our tests, it told rightly whether a magnet has a net moment or is an antiferromagnet in 4 of 7, gave moments to 7 of 18 that have no magnetic order, and made weak magnets' moments several times too large. Its competing phases and elements may have used any of our builds. Put on one zero, their energies agreed within 0.13 meV per atom in nine of ten, but about one magnetic run in fifty ended in another state."}, "notes": ["The moments are spins alone, and a site's is that within a sphere whose radius is about 0.4 of its atom's shortest bond.", "The polarisation is averaged over about 0.1 eV."], "caution": "Some of these results are doubtful; see the notes after them.", "structure": {"cell": {"a": 5.042}, "sites": [["Ti", "6c", 0.25, 0, 0.5], ["Ge", "2a", 0, 0, 0]], "relaxed_in": "r²SCAN", "starting_structure": "a calculated one from the Alexandria database"}, "values": {"magnetic_order": "ferromagnetic", "kind_of_order_is_decided_in_this_method": false, "net_moment_μB_per_formula_unit": 1.63, "magnetisation_T": 0.3, "site_moments_μB": {"Ti": 0.37, "Ge": -0.04}, "spin_polarisation_at_fermi_level_percent": 44, "list_of_orders": [{"order": "spins opposed in half of the Ti–Ti pairs at 2.52 Å and all at 3.09 Å (0.6 μB on only 2/3 of the Ti)", "energy_meV_per_magnetic_atom": -0.6}, {"order": "parallel spins", "energy_meV_per_magnetic_atom": 0}, {"order": "spins opposed in half of the Ti–Ti pairs at 2.52 Å and none at 3.09 Å (0.4 μB on only 2/3 of the Ti)", "energy_meV_per_magnetic_atom": 7.5}, {"order": "spins opposed in half of the Ti–Ti pairs at 2.52 Å and half at 3.09 Å (0.2 μB on Ti)", "energy_meV_per_magnetic_atom": 10.3}, {"order": "spins opposed in all of the Ti–Ti pairs at 2.52 Å and half at 3.09 Å (0.2 μB on Ti)", "energy_meV_per_magnetic_atom": 11.3}]}, "ground_state": {"method": "r²SCAN", "program": "dft", "energy_above_hull_meV_per_atom": 62}, "notes_on_the_results": {"notes": ["By their coarse meshes of k-points, the list's energies can be several meV off.", "Another structure of this formula, one built by analogy in space group P4_2/n, lies 55 meV per atom below the crystal.", "Another structure of this formula, one from the Materials Project in space group I-4, lies 45 meV per atom below the crystal.", "The magnetic order is undecided, since the lowest states are too close to rank with confidence. One of them has opposed spins and no net moment, and the values are for another. DFT often gives a metal weak moments that the real one lacks, so this one's may not be real.", "This is the lowest state found from ten collinear starts. The list's distances and energies, per Ti, are from rougher runs with fewer k-points, on the structure relaxed from parallel spins. With the two compared states relaxed and with the full k-points, the best other state lies 1.4 meV per Ti higher. The list leaves out the state without moments, which lies at +11.3."]}}